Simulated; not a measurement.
{"material": "amorphous SiO₂/largely crystalline HfO₂ with an oxide layer of 50% Be and 50% Sn", "family": "dipole layers between amorphous silica and largely crystalline hafnia", "design": {"dopant": "Sn", "codopant": "Be", "share": 50}, "added_cations_1e14_per_cm2": {"Be": 3.63, "Sn": 3.63}, "method": "Learned potentials made this structure. NEP89 quenched the two films, and PET-MAD relaxed them, and then, with every mass set to 25 u, melted the middle of the stack at 5000 K, held it at 3200 K for 4.5 ps, cooled it to 1400 K in 9 ps and then to 100 K, and relaxed it. r²SCAN at 500 eV (PAW, Γ point, dipole correction) then relaxed it for up to 12 steps, towards 0.12 eV/Å. Atoms tagged 0 stayed where the potentials put them, and those tagged 2 moved as one body. The undoped stacks' and crystalline oxides' values were calculated beforehand in the DFT code, with the same PAW files. A threshold shift is the vacuum step of a blank, which is the same stack with a layer of HfO₂, less this stack's.", "check_against_measurements": "This method missed its check: for six elements, differences between mean shifts were 0.32 V off, where 0.25 was allowed and predicting no change gives 0.44. That supports a large change's direction, and not its size. The other quantities are unchecked. No measured shift was compared for Be. No measured shift was compared for Sn.", "limits": "There is no silicon channel, gate metal or fixed charge, and the layer was put at the interface by hand. The potentials have no explicit long-range electrostatics. PET-MAD's energies favour large dipoles more than r²SCAN's do, so it probably exaggerates differences between layers. The slab's free faces can set its gap. The melt's height is fixed by an assumed volume for each oxide, which the added thickness mostly repeats.", "note": "This is one small glass. Its step scatters from glass to glass by 0.6 to 1.2 V, depending on the layer, so only the mean of many is a prediction. A state's shares are as the DFT code divides it among the atoms, and another division would give other shares.", "zero_of_the_shifts": "The blank only adds HfO₂ to HfO₂, which should shift nothing, yet its vacuum step lies 0.26 ± 0.05 V from that of the stack with no layer, for an unknown cause. So the zero of these shifts is unsure by about that much, and those from the blank were mostly more negative than the measured ones.", "threshold_shift_of_all_cells_V": {"mean": -0.002, "standard_error": 0.074, "cells": 120, "mean_from_the_stack_with_no_layer": 0.257}, "r2SCAN": {"vacuum_step_hafnia_less_silica_eV": 0.045, "slab_gap_eV": 1.66, "highest_filled_state_shares": {"Si": 0.01, "O": 0.56, "Hf": 0.03, "Sn": 0.4, "Be": 0.0}, "lowest_empty_state_shares": {"Si": 0.56, "O": 0.44, "Hf": 0.0, "Sn": 0.0, "Be": 0.0}, "threshold_shift_V": -1.438, "largest_force_left_eV_per_angstrom": 0.505, "dopants": {"Be": {"effective_coordination_number": 3.22, "oxygen_bond_angstrom": 1.571, "share_of_its_oxygens_on_Si": 0.15, "share_of_its_oxygens_on_Hf": 1.0}, "Sn": {"effective_coordination_number": 4.37, "oxygen_bond_angstrom": 2.05, "share_of_its_oxygens_on_Si": 0.24, "share_of_its_oxygens_on_Hf": 0.82}}, "Si_O_Si_bridges": 40, "oxygens_on_one_Si": 15, "O_O_bonds": 1}, "structure_from_the_learned_potentials": {"cell_angstrom": [10.5, 10.5, 28.0], "elements": "Si O O O O O O O O O Si Si O Si O O O O O Si O O Si Si Si O O Si O O O O O Si Si Si Si O O O Si O Si O O Si O Si O O O O O O O Si Si O O Si O Si Si O O Si O O O O O Si Hf Hf O Hf Hf O O O Hf O Hf O O O O O O O O O O O Hf Hf O O O O O O O O O O O Hf O O O Hf O Hf Hf O Hf O O Hf O Hf Hf O O Hf O O Hf O O Hf Hf O Hf O O O Hf O Hf O O Hf Sn Sn Be O O Be O O Be O O O O Sn O Be O O Sn O", "tags": "01001000000011111010000110011010001111010101011010101011001001100001111011121212221222222221112211222112122112121211121212221112211121211112122111111111111111111111", "positions_angstrom": [[1.001, 0.464, 6.059], [0.633, 9.356, 9.887], [0.733, 9.462, 5.432], [10.414, 1.648, 5.717], [4.164, 1.582, 8.902], [9.079, 9.995, 8.396], [3.467, 5.588, 7.271], [7.79, 6.24, 5.071], [2.524, 7.428, 5.446], [0.857, 7.606, 7.384], [3.625, 1.691, 6.522], [9.263, 5.832, 5.653], [7.139, 0.399, 12.203], [5.773, 6.005, 10.944], [6.967, 4.338, 16.003], [3.685, 3.045, 11.738], [5.667, 4.419, 10.538], [1.061, 4.887, 7.62], [8.969, 2.22, 12.247], [0.24, 6.236, 8.013], [2.949, 3.075, 7.009], [9.174, 3.035, 7.75], [0.988, 7.881, 5.781], [5.295, 3.087, 11.43], [2.155, 3.5, 12.203], [4.939, 6.402, 5.122], [7.831, 2.153, 5.692], [9.842, 2.454, 10.938], [0.406, 6.119, 9.637], [4.55, 7.909, 7.203], [1.982, 7.182, 16.702], [6.599, 3.22, 7.75], [0.977, 0.293, 7.664], [2.572, 4.368, 7.883], [7.518, 1.786, 12.911], [0.003, 10.491, 8.953], [1.874, 5.803, 10.403], [7.501, 9.148, 10.28], [10.41, 6.859, 5.061], [4.436, 6.528, 11.704], [3.802, 6.824, 6.238], [5.855, 1.884, 10.496], [9.294, 2.764, 6.127], [8.561, 3.456, 10.156], [5.089, 1.95, 5.855], [7.366, 9.319, 11.911], [2.692, 4.663, 9.493], [7.906, 3.385, 8.727], [0.839, 2.918, 11.336], [3.947, 0.714, 7.756], [4.764, 9.855, 10.381], [9.305, 6.053, 7.278], [10.096, 1.29, 9.859], [6.349, 5.993, 7.232], [1.921, 5.096, 11.865], [5.331, 4.355, 16.039], [7.565, 9.588, 8.726], [6.233, 4.165, 5.296], [2.422, 7.381, 10.439], [6.339, 5.727, 5.626], [6.504, 0.295, 8.501], [5.319, 0.64, 9.613], [1.322, 8.522, 11.085], [2.498, 0.951, 5.611], [7.126, 8.416, 7.707], [6.422, 2.822, 6.163], [9.533, 4.225, 5.401], [6.81, 6.088, 12.205], [5.844, 6.901, 9.538], [2.025, 3.062, 13.749], [2.359, 9.472, 11.875], [5.906, 7.376, 7.938], [8.928, 8.715, 18.747], [8.954, 3.14, 18.789], [5.114, 5.494, 17.23], [8.808, 7.158, 22.51], [1.768, 3.503, 18.63], [1.805, 8.413, 20.926], [3.322, 9.65, 19.332], [1.808, 0.438, 21.121], [3.557, 9.825, 21.41], [5.307, 8.413, 20.928], [4.092, 8.531, 11.793], [0.06, 6.009, 22.934], [3.557, 3.202, 22.881], [8.808, 5.686, 21.124], [0.057, 8.448, 22.883], [5.306, 3.162, 20.925], [7.053, 3.201, 22.88], [7.057, 8.451, 22.886], [3.559, 0.762, 22.934], [1.864, 9.63, 17.257], [3.605, 4.442, 19.173], [8.484, 7.518, 17.188], [3.558, 4.573, 21.41], [0.057, 9.823, 21.412], [3.694, 7.142, 18.846], [8.808, 9.17, 15.175], [0.058, 3.2, 22.879], [7.056, 0.761, 22.939], [1.808, 3.163, 20.925], [7.064, 9.619, 19.363], [0.283, 1.928, 18.898], [3.558, 6.011, 22.937], [3.312, 1.84, 19.193], [8.806, 8.413, 20.928], [5.309, 0.437, 21.12], [5.157, 8.725, 18.705], [8.647, 8.75, 12.598], [5.306, 5.687, 21.121], [6.006, 8.637, 12.52], [7.057, 9.824, 21.414], [0.166, 1.02, 14.983], [1.809, 7.158, 22.508], [5.18, 2.426, 18.778], [2.074, 1.98, 17.08], [8.956, 0.64, 15.744], [8.806, 0.437, 21.125], [6.476, 7.248, 18.764], [5.308, 1.908, 22.508], [5.51, 0.482, 17.99], [8.807, 1.909, 22.51], [5.307, 7.158, 22.51], [7.056, 6.012, 22.934], [6.841, 7.094, 15.358], [2.778, 8.647, 15.538], [4.612, 8.825, 16.722], [0.058, 0.761, 22.935], [1.808, 1.91, 22.508], [0.048, 4.397, 19.35], [0.225, 9.651, 19.293], [1.899, 8.085, 18.654], [7.056, 4.574, 21.41], [7.207, 1.916, 19.039], [0.058, 4.574, 21.409], [0.067, 7.193, 18.536], [8.479, 10.375, 17.611], [4.829, 4.968, 14.629], [7.182, 5.898, 17.571], [1.81, 5.688, 21.118], [1.791, 0.588, 18.644], [3.553, 8.452, 22.88], [8.806, 3.162, 20.926], [10.086, 8.074, 13.818], [1.964, 1.67, 15.157], [5.35, 0.142, 15.854], [8.033, 7.973, 15.764], [7.779, 1.609, 14.469], [1.418, 4.549, 17.02], [8.344, 3.76, 16.276], [3.339, 0.241, 15.09], [8.792, 2.423, 16.832], [4.112, 5.72, 18.428], [9.044, 4.844, 17.201], [3.992, 7.927, 13.928], [7.267, 4.51, 19.106], [4.882, 2.97, 16.778], [5.66, 6.689, 13.826], [6.299, 2.881, 12.707], [7.172, 0.458, 18.467], [9.985, 6.504, 15.012], [1.198, 8.925, 14.466], [0.194, 6.063, 16.805], [0.419, 7.64, 12.031]]}, "structure_after_r2SCAN": {"cell_angstrom": [10.5, 10.5, 28.0], "elements": "Si O O O O O O O O O Si Si O Si O O O O O Si O O Si Si Si O O Si O O O O O Si Si Si Si O O O Si O Si O O Si O Si O O O O O O O Si Si O O Si O Si Si O O Si O O O O O Si Hf Hf O Hf Hf O O O Hf O Hf O O O O O O O O O O O Hf Hf O O O O O O O O O O O Hf O O O Hf O Hf Hf O Hf O O Hf O Hf Hf O O Hf O O Hf O O Hf Hf O Hf O O O Hf O Hf O O Hf Sn Sn Be O O Be O O Be O O O O Sn O Be O O Sn O", "tags": "01001000000011111010000110011010001111010101011010101011001001100001111011121212221222222221112211222112122112121211121212221112211121211112122111111111111111111111", "positions_angstrom": [[1.001, 0.464, 6.059], [0.646, 9.379, 9.84], [0.733, 9.462, 5.432], [10.414, 1.648, 5.717], [4.294, 1.71, 8.764], [9.079, 9.995, 8.396], [3.467, 5.588, 7.271], [7.79, 6.24, 5.071], [2.524, 7.428, 5.446], [0.857, 7.606, 7.384], [3.625, 1.691, 6.522], [9.263, 5.832, 5.653], [7.378, 0.817, 11.791], [5.71, 6.461, 11.025], [7.106, 4.915, 15.972], [3.778, 3.092, 11.625], [5.432, 4.89, 10.713], [1.061, 4.887, 7.62], [9.178, 2.565, 12.227], [0.24, 6.236, 8.013], [2.949, 3.075, 7.009], [9.174, 3.035, 7.75], [0.988, 7.881, 5.781], [5.354, 3.411, 11.331], [2.272, 3.669, 12.052], [4.939, 6.402, 5.122], [7.831, 2.153, 5.692], [9.969, 2.622, 10.842], [0.313, 6.05, 9.633], [4.55, 7.909, 7.203], [2.146, 7.856, 16.732], [6.599, 3.22, 7.75], [0.977, 0.293, 7.664], [2.572, 4.368, 7.883], [7.68, 2.107, 12.714], [-0.001, 10.522, 8.957], [1.848, 5.849, 10.287], [7.526, 9.172, 10.288], [10.41, 6.859, 5.061], [4.505, 7.346, 11.666], [3.802, 6.824, 6.238], [6.049, 2.449, 10.155], [9.294, 2.764, 6.127], [8.678, 3.61, 10.083], [5.089, 1.95, 5.855], [7.689, 9.71, 11.834], [2.678, 4.638, 9.473], [7.906, 3.385, 8.727], [0.99, 3.065, 11.161], [3.947, 0.714, 7.756], [5.026, 10.489, 10.73], [9.305, 6.053, 7.278], [10.122, 1.359, 9.842], [6.349, 5.993, 7.232], [2.069, 5.266, 11.781], [5.486, 5.041, 16.033], [7.565, 9.588, 8.726], [6.233, 4.165, 5.296], [2.384, 7.359, 10.074], [6.339, 5.727, 5.626], [6.504, 0.295, 8.501], [5.509, 0.987, 9.611], [1.546, 8.535, 10.894], [2.498, 0.951, 5.611], [7.126, 8.416, 7.707], [6.422, 2.822, 6.163], [9.533, 4.225, 5.401], [6.816, 6.493, 12.217], [5.868, 7.073, 9.518], [2.151, 3.402, 13.62], [2.564, 9.59, 11.558], [5.906, 7.376, 7.938], [9.051, 9.382, 18.679], [9.167, 3.833, 18.679], [5.331, 6.261, 17.165], [8.982, 7.985, 22.407], [1.946, 4.272, 18.534], [1.979, 9.24, 20.822], [3.515, 10.44, 19.232], [1.982, 1.265, 21.017], [3.731, 10.652, 21.306], [5.481, 9.24, 20.824], [4.376, 9.217, 12.156], [0.234, 6.836, 22.83], [3.731, 4.029, 22.777], [8.982, 6.513, 21.021], [0.232, 9.275, 22.779], [5.48, 3.989, 20.821], [7.227, 4.028, 22.776], [7.231, 9.278, 22.782], [3.733, 1.589, 22.831], [2.064, 10.329, 17.182], [3.749, 5.257, 19.072], [8.972, 8.059, 17.137], [3.732, 5.4, 21.306], [0.232, 10.65, 21.309], [3.953, 7.933, 18.777], [9.135, 9.694, 15.03], [0.232, 4.027, 22.775], [7.23, 1.588, 22.835], [1.982, 3.99, 20.821], [7.245, 10.46, 19.303], [0.436, 2.697, 18.805], [3.732, 6.838, 22.833], [3.459, 2.622, 19.095], [8.981, 9.24, 20.824], [5.483, 1.264, 21.017], [5.399, 9.52, 18.646], [9.155, 9.474, 12.351], [5.48, 6.514, 21.018], [6.47, 9.104, 12.749], [7.231, 10.651, 21.311], [0.333, 1.482, 14.894], [1.983, 7.985, 22.404], [5.345, 3.17, 18.758], [2.198, 2.659, 16.978], [9.09, 1.165, 15.619], [8.98, 1.264, 21.022], [6.923, 8.167, 18.561], [5.482, 2.736, 22.404], [5.671, 1.218, 17.926], [8.981, 2.736, 22.406], [5.481, 7.986, 22.407], [7.23, 6.839, 22.831], [7.28, 7.585, 15.404], [3.021, 9.263, 15.611], [4.86, 9.545, 16.67], [0.232, 1.588, 22.831], [1.983, 2.737, 22.404], [0.225, 5.168, 19.235], [0.369, 10.433, 19.182], [2.099, 8.823, 18.673], [7.23, 5.401, 21.306], [7.412, 2.675, 18.884], [0.232, 5.401, 21.305], [0.316, 7.908, 18.652], [8.573, 10.965, 17.458], [5.018, 5.64, 14.608], [7.42, 6.604, 17.465], [1.984, 6.515, 21.014], [1.951, 1.326, 18.558], [3.728, 9.279, 22.776], [8.981, 3.99, 20.822], [10.466, 8.68, 13.683], [2.1, 2.161, 15.112], [5.529, 0.877, 15.815], [8.655, 8.334, 15.602], [7.832, 1.845, 14.264], [1.544, 5.27, 16.909], [8.502, 4.362, 16.187], [3.552, 0.836, 14.993], [8.979, 3.014, 16.646], [4.303, 6.504, 18.337], [9.206, 5.449, 17.098], [4.372, 8.536, 14.116], [7.414, 5.297, 19.037], [4.962, 3.715, 16.801], [6.03, 7.286, 13.929], [6.416, 3.146, 12.531], [7.35, 1.209, 18.34], [10.146, 7.227, 14.992], [1.62, 9.465, 14.272], [0.313, 6.803, 16.877], [0.708, 7.795, 12.035]]}, "run_times": ["melt and quench of 2 cells with the learned potential PET-MAD, 64 runs (164 atoms): 2,167 to 7,486 s each on 4 vCPUs (AMD EPYC, Intel Xeon).", "r²SCAN relaxation, 128 runs (164 atoms): 135 to 988 s each on 16 vCPUs (AMD EPYC, Intel Xeon).", "HSE06 single point, 4 runs (164 atoms): 730 to 1,393 s each on 16 vCPUs (AMD EPYC, Intel Xeon)."]}